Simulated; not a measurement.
{"formula": "K2NiNp3O12", "space_group": "P-1", "property": "magnetic ground state among collinear orders", "method": {"name": "r²SCAN+U (U = 2.4 eV on Ni and 1 eV on Np)", "program": "dft", "known_error": "On oxides and halides with a U in our tests, it told rightly whether a magnet has a net moment or is an antiferromagnet in 158 of 184, missed measured ordered moments by 0.3 μB on average, and gave an order to 10 of 11 that really have none."}, "notes": ["The moments are spins alone, and a site's is that within a sphere whose radius is about 0.4 of its atom's shortest bond.", "A label such as Np2 counts that element's sites, in the structure's order.", "The values with spin–orbit coupling rest on a further run, with no atom moved and the spins started along c. All the others leave it out. A small change in an actinide's spin doesn't show that the coupling matters little.", "The moments on neptunium are the spins alone, without the orbital moment, which opposes the spin and is usually as large or larger. The real moments on neptunium, and their order, may be quite different, or they may vanish.", "In our tests on oxides, the gap in r²SCAN with a U missed measured ones by 0.5 eV on average, and was about as often too wide as too narrow.", "With spin–orbit coupling a gap in r²SCAN+U is usually too narrow, so it needn't be nearer the real one than the gap without.", "With a U, an order of the d orbitals can distort a crystal far more than it really does."], "caution": "Some of these results are doubtful; see the notes after them.", "structure": {"cell": {"a": 7.315, "b": 7.367, "c": 7.412, "alpha": 64.94, "beta": 65, "gamma": 65}, "sites": [["K", "2i", 0.4917, 0.672, 0.6992], ["Ni", "1a", 0, 0, 0], ["Np", "1b", 0, 0, 0.5], ["Np", "1c", 0, 0.5, 0], ["Np", "1d", 0.5, 0, 0], ["O", "2i", 0.0532, 0.0602, 0.6888], ["O", "2i", 0.0681, 0.6867, 0.0525], ["O", "2i", 0.0731, 0.6623, 0.7006], ["O", "2i", 0.3023, 0.9371, 0.3481], ["O", "2i", 0.3097, 0.9504, 0.9303], ["O", "2i", 0.3363, 0.3138, 0.947]], "relaxed_in": "r²SCAN+U (U = 2.4 eV on Ni and 1 eV on Np)", "starting_structure": "a calculated one from the Alexandria database"}, "values": {"magnetic_order": "ferromagnetic", "kind_of_order_is_decided_in_this_method": true, "net_moment_μB_per_formula_unit": 3.0, "magnetisation_T": 0.11, "site_moments_μB": {"Ni": 1.67, "Np2": 0.05, "Np1": 0.06, "Np3": 0.96, "O6": -0.05}, "with_spin_orbit": {"sizes_of_spin_moments_μB": {"Ni": 1.67, "Np": {"from": 0.05, "to": 0.89}}, "net_spin_moment_μB_per_formula_unit": 2.94}, "without_it_on_the_same_k_points": {"sizes_of_spin_moments_μB": {"Ni": 1.67, "Np": {"from": 0.05, "to": 0.96}}, "net_spin_moment_μB_per_formula_unit": 3.0}, "list_of_orders": [{"order": "parallel spins", "energy_meV_per_magnetic_atom": 0}, {"order": "spins opposed in none of the Ni–Np3 pairs at 3.66 Å, none at 6.70 Å and half at 6.74 Å", "energy_meV_per_magnetic_atom": 1.0}, {"order": "spins opposed in none of the Ni–Np3 pairs at 3.66 Å, all at 6.70 Å and none at 6.74 Å", "energy_meV_per_magnetic_atom": 2.0}, {"order": "spins opposed in none of the Ni–Np3 pairs at 3.66 Å, none at 6.70 Å and all at 6.74 Å", "energy_meV_per_magnetic_atom": 2.0}, {"order": "spins opposed in all of the Ni–Np3 pairs at 3.66 Å, all at 6.70 Å and all at 6.74 Å", "energy_meV_per_magnetic_atom": 13.3}]}, "ground_state": {"method": "r²SCAN+U", "program": "dft", "energy_above_hull_meV_per_atom": 91}, "notes_on_the_results": {"notes": ["By their coarse meshes of k-points, the list's energies can be several meV off.", "The crystal's relaxation moved far from the starting structure.", "The crystal's relaxation began in space group R-3m with 18 atoms in the primitive cell, and didn't keep that symmetry.", "The pairs that O bridges at over 140° are Ni–O–Np at 3.66 Å (141°).", "This is the lowest state found from 14 collinear starts. The list's distances and energies, per magnetic atom, are from rougher runs with fewer k-points, on the structure relaxed from parallel spins. With the full k-points, and relaxed only where that promised a gain, the best other state of short period (spins opposed in none of the pairs at 3.66 Å, all at 6.70 Å and none at 6.74 Å) lies 2.0 meV per magnetic atom higher. An order that turns over less often, as with two layers up and two down, or unevenly, as with one spin in four, lies closer to parallel spins, at +1.0 meV per magnetic atom with the full k-points, but isn't counted as the best other state. The list leaves out further states, from +4.0 up. The atoms that count as magnetic here are all of the Ni and 1/3 of the Np.", "The electrons with a U may settle in several states, and this is the lowest that a search found in this cell. The orbitals with a U have less symmetry than the starting structure, and the atoms were free to follow."]}}